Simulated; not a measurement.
{"formula": "SrRh", "space_group": "P6_3/mmc", "property": "Bader charges", "method": {"name": "r²SCAN, with Bader's analysis of the density", "program": "our DFT code", "known_error": "In our tests on over 100 crystals, our DFT code's and VASP's mean charges of an element differed by 0.01 e in the median, and by about 0.3 e at most, in perchlorates, where our DFT code's match a calculation with all the electrons."}, "notes": ["A Bader charge is not an oxidation state: in a salt it's usually smaller, and in an alloy it also counts how the atoms share the space.", "Our own script averages the atoms' charges, and gives any maximum of the density on a bond between two like atoms of a non-metal or metalloid to those atoms.", "Electrons between the atoms, as in an electride, count as an atom's unless the density has a maximum there."], "structure": {"cell": {"a": 5.108, "c": 4.838}, "sites": [["Sr", "2c", "1/3", "2/3", 0.25], ["Rh", "2a", 0, 0, 0]], "relaxed_in": "r²SCAN", "starting_structure": "a calculated one from the Alexandria database"}, "values": {"mean_charges_e": {"Sr": 1.29, "Rh": -1.29}, "mean_basin_volumes_Å3": {"Sr": 21.4, "Rh": 33.3}}, "ground_state": {"method": "r²SCAN", "program": "our DFT code", "energy_above_hull_meV_per_atom": 4, "magnetic_order": "none"}, "run_times": {"this_property": ["Our DFT code, r²SCAN single point with Bader charges (4 atoms, 2,366 k-points): 16 s on 4 vCPUs (AMD EPYC)."]}}